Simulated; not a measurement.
{"molecule": "GeH3(NMe2)", "what": "How (dimethylamino)germane ionises, takes up an electron and breaks into ions, in the gas", "formula": "C2H9GeN", "ligands": {"NMe2": "dimethylamido"}, "about": "Each species is calculated as one molecule in vacuum, in its lowest form found. Molecules are chosen to fill series, and some have never been made.", "series": ["The ions of MH3(NMe2), in the gas", "The ions of Ge(NMe2)X3, in the gas", "The ions of GeH3X, in the gas", "The ions of GeHₙ(NMe2), in the gas", "The ions of GeH₄₋ₙ(NMe2)ₙ, in the gas", "Ions by the loss of H from MH3(NMe2), in the gas", "Ions by the loss of X from Ge(NMe2)X3, in the gas", "Ions by the loss of H from GeH3X, in the gas", "Ions by the loss of H from GeHₙ(NMe2), in the gas", "Ions by the loss of H from GeH₄₋ₙ(NMe2)ₙ, in the gas", "Ions by the loss of NMe2 from MH3(NMe2), in the gas", "Ions by the loss of NMe2 from Ge(NMe2)X3, in the gas", "Ions by the loss of X from GeH3X, in the gas", "Ions by the loss of NMe2 from GeHₙ(NMe2), in the gas", "Ions by the loss of NMe2 from GeH₄₋ₙ(NMe2)ₙ, in the gas"], "method": {"program": "PySCF 2.15.1, with density fitting. Our own code converges most of its orbitals, by direct minimisation, moves the atoms, and does some of its sums in a faster order.", "structures": "Relaxed in ωB97X-D3(BJ) and def2-TZVP (def2-SVP on C and H past 12 atoms), with core potentials beyond Kr, and with diffuse s and p functions for an anion. Differences of its forces gave the harmonic vibrations. Hirshfeld's charges and spins rest on spherical, spin-restricted Hartree–Fock atoms in their ground configurations, with fractional fillings.", "search": "A neutral's shapes, conformers and spins were searched with the learned potential OrbMol-v2, and then with DFT. Each ion was relaxed in its likely spins, first in def2-SVP, from the neutral's structure, from forms that the potential proposed and, with up to 8 atoms, from stretched and bent ones. NMe2⁺ also started with a hydrogen moved on to the radical's N, O or S. An ion is given in the lowest form that any start reached, even if its bonds changed. Other isomers weren't searched for, and may lie lower.", "energies": "Differences of single points on those structures, with all electrons and scalar relativity (X2C), in x2c-TZVPPall with diffuse s, p and d functions (on H, x2c-TZVPall with a diffuse s). Each electronic state is the lowest found in ωB97X-D3(BJ), and the other methods start from it. Open shells are unrestricted, and so is a singlet where that was found to lower it. The main method is ωB97M-V, whose VV10 term is added after convergence, and B2GP-PLYP is a double hybrid. Each species has the spin that is lowest in ωB97M-V, unless all three other functionals put another lower. PBE0, and r²SCAN more so, tend to spread a hole or an extra electron too widely, which makes such ions too stable. An anion counts only if it holds its electron, in ωB97M-V and at its own structure, since the energy of one that doesn't depends on the basis.", "CCSD(T)": "On BHandHLYP's determinant of the same state, in x2c-QZVPPall with diffuse s to f functions (on H, x2c-TZVPPall with diffuse s and p). The empty orbitals are cut to the natural ones with fillings over about 10⁻⁴, and MP2 adds the rest. The valence is correlated, with the outer core of groups 1 to 12 and the filled d shell of groups 13 and 14. It isn't extrapolated to a complete basis.", "shared_terms": "Every method's value includes the same spin–orbit shift, from two-component X2C with Boettger's screening, in a split-valence basis, with 30% exact and 70% non-collinear Slater exchange, whose spin part is scaled where a transition metal's spin would otherwise change. In tests that scaling itself lowered a state by up to 0.14 eV (2% of an ionisation energy), and which states had it isn't recorded. The shift can also miss much of a degenerate level's lowering, which matters most in small radicals of heavy metals. Adiabatic values and thresholds are for 0 K, with the same unscaled zero-point energies. Vertical ones have none. An affinity is positive where the anion lies below the neutral.", "neutrals_whose_search_was_refined_in_PBE0-D3(BJ)_in_dft": ["GeH3(NMe2)", "GeH2(NMe2)", "GeH3", "NMe2"]}, "checks_against_measurements": ["On 58 measured vertical ionisation energies of main-group molecules (all closed-shell, and mostly halides, hydrides and organics), ωB97M-V is off by a mean of 0.14 eV (1.3%), which passes the limit of 3% that was set beforehand, as do its trends. It had no case like this one, so this counts as unchecked.", "On 34 measured adiabatic ionisation energies of main-group molecules (mostly small hydrides, halides and alkyls, and none of Ga, In, Sn or Zn), ωB97M-V is off by a mean of 0.16 eV (1.6%), which passes the limit of 3% that was set beforehand, as do its trends. It had no case like this one, so this counts as unchecked.", "On 16 measured thresholds of dissociative ionisation (of halomethanes, three hydrides and three carbonyls), ωB97M-V is off by a mean of 0.25 eV (2.1%), which passes the limit of 3% that was set beforehand, as do its trends. It had no case like this one, so this counts as unchecked.", "Vertical affinities and the other thresholds have no check of their own."], "check_of_the_search": "120 of these molecules, of up to 25 atoms, were drawn at random and calculated again from other starts, with twice the search. Of 63 main-group ones, 59 kept their ionisation energies and adiabatic affinity within 0.05 eV (about 0.5% of an ionisation energy), and in 1 a value changed by over 0.2 eV or only one search found the ion. Of 57 with a transition metal, 54 kept their ionisation energies and adiabatic affinity within 0.05 eV (about 0.5% of an ionisation energy), and in none a value changed by over 0.2 eV or only one search found the ion.", "check_in_a_second_code": "Psi4 1.11 repeated ωB97M-V's single points for 56 small molecules drawn at random, from its own first guess and with no search for the electronic state. Of 99 adiabatic ionisation energies and affinities, 88 agree within 0.02 eV (about 0.2% of an ionisation energy, or 1% of an affinity), and 9 differ by over 0.1 eV. In 8 of those Psi4's total energies are the higher, as they would be if it stopped in a higher state. The median difference is 0.3 meV. ", "ionisation": {"vertical_ionisation_energy": {"eV": {"ωB97M-V": 8.34, "PBE0-D3(BJ)": 8.18, "r²SCAN-D4": 8.09, "B2GP-PLYP-D3(BJ)": 8.33, "CCSD(T)": 8.41}, "agreement": "They agree on its sign, and span 0.32 eV (4% of ωB97M-V's).", "of_which_eV": {"spin–orbit": 0.0}}, "adiabatic_ionisation_energy": {"eV": {"ωB97M-V": 7.72, "PBE0-D3(BJ)": 7.58, "r²SCAN-D4": 7.5, "B2GP-PLYP-D3(BJ)": 7.71, "CCSD(T)": 7.82}, "agreement": "They agree on its sign, and span 0.32 eV (4% of ωB97M-V's).", "of_which_eV": {"zero-point": -0.04, "spin–orbit": 0.0}}, "the_ion's_relaxation_from_the_neutral's_structure_in_ωB97M-V_eV": -0.59, "the_orbital_that_is_emptied_in_ωB97M-V": {"percent_on": {"N 2p": 70, "H 1s": 23}, "rms_radius_Å": 1.6, "without_that_electron_it_is_a": "doublet"}}, "attachment": {"notes": ["At the neutral's structure, GeH3(NMe2)⁻ isn't bound in these calculations, so no vertical affinity is given.", "No form of GeH3(NMe2)⁻ was found that holds its electron and lies less than 1 eV above GeH3(NMe2), in ωB97X-D3(BJ) and without zero-point energy."]}, "breaking": {"a_threshold_is": "The least energy that an electron has to bring, for two parts at rest in their lowest forms. An ion can appear later than that, since no barrier or rate of breaking is calculated, and attachment happens only at the molecule's resonances, which aren't calculated either. A negative threshold means that the step gives out energy. To break a bond into neutrals or an ion pair, an electron usually has to excite the molecule first, which can take several eV more than the energy given. Only the breaks that are listed were calculated, and another, such as one within a ligand or the loss of H2 or HX, may need less.", "breaks": [{"parts": [{"species": "GeH2(NMe2)", "name": "(dimethylamido)dihydridogermanium", "spins": {"GeH2(NMe2)": "doublet", "GeH2(NMe2)⁺": "singlet", "GeH2(NMe2)⁻": "singlet"}, "in_ωB97M-V_eV": {"adiabatic ionisation energy": 6.45, "adiabatic electron affinity": 1.55}}, {"species": "H", "name": "hydrogen atom", "spins": {"H": "doublet", "H⁺": "singlet", "H⁻": "singlet"}, "in_ωB97M-V_eV": {"adiabatic ionisation energy": 13.45, "adiabatic electron affinity": 0.76}}], "thresholds": [{"bond dissociation energy at 0 K": "GeH3(NMe2) → GeH2(NMe2) + H", "eV": {"ωB97M-V": 3.33, "PBE0-D3(BJ)": 3.19, "r²SCAN-D4": 3.18, "B2GP-PLYP-D3(BJ)": 3.28, "CCSD(T)": 3.4}, "agreement": "They agree on its sign, and span 0.22 eV (7% of ωB97M-V's).", "of_which_eV": {"zero-point": -0.24, "spin–orbit": 0.0}}, {"dissociative ionisation": "e⁻ + GeH3(NMe2) → GeH2(NMe2)⁺ + H + 2 e⁻", "eV": {"ωB97M-V": 9.78, "PBE0-D3(BJ)": 9.7, "r²SCAN-D4": 9.74, "B2GP-PLYP-D3(BJ)": 9.64, "CCSD(T)": 9.77}, "agreement": "They agree on its sign, and span 0.14 eV (1% of ωB97M-V's).", "of_which_eV": {"zero-point": -0.18, "spin–orbit": 0.0}, "dissociation_energy_of_GeH3(NMe2)⁺_into_these_in_ωB97M-V_eV": 2.07}, {"dissociative ionisation": "e⁻ + GeH3(NMe2) → GeH2(NMe2) + H⁺ + 2 e⁻", "eV": {"ωB97M-V": 16.78, "PBE0-D3(BJ)": 16.83, "r²SCAN-D4": 16.78, "B2GP-PLYP-D3(BJ)": 16.86, "CCSD(T)": 17.0}, "agreement": "They agree on its sign, and span 0.22 eV (1% of ωB97M-V's).", "of_which_eV": {"zero-point": -0.24, "spin–orbit": 0.0}, "dissociation_energy_of_GeH3(NMe2)⁺_into_these_in_ωB97M-V_eV": 9.07}, {"dissociative attachment": "e⁻ + GeH3(NMe2) → GeH2(NMe2)⁻ + H", "eV": {"ωB97M-V": 1.78, "PBE0-D3(BJ)": 1.77, "r²SCAN-D4": 1.75, "B2GP-PLYP-D3(BJ)": 1.84, "CCSD(T)": 1.85}, "agreement": "They agree on its sign, and span 0.10 eV (6% of ωB97M-V's).", "of_which_eV": {"zero-point": -0.32, "spin–orbit": 0.0}}, {"dissociative attachment": "e⁻ + GeH3(NMe2) → GeH2(NMe2) + H⁻", "eV": {"ωB97M-V": 2.57, "PBE0-D3(BJ)": 2.61, "r²SCAN-D4": 2.5, "B2GP-PLYP-D3(BJ)": 2.77, "CCSD(T)": 2.68}, "agreement": "They agree on its sign, and span 0.27 eV (11% of ωB97M-V's).", "of_which_eV": {"zero-point": -0.24, "spin–orbit": 0.0}}, {"ion pair": "e⁻ + GeH3(NMe2) → GeH2(NMe2)⁺ + H⁻ + e⁻", "eV": {"ωB97M-V": 9.02, "PBE0-D3(BJ)": 9.11, "r²SCAN-D4": 9.06, "B2GP-PLYP-D3(BJ)": 9.13, "CCSD(T)": 9.05}, "agreement": "They agree on its sign, and span 0.11 eV (1% of ωB97M-V's).", "of_which_eV": {"zero-point": -0.18, "spin–orbit": 0.0}}]}, {"parts": [{"species": "GeH3", "name": "germyl radical", "spins": {"GeH3": "doublet", "GeH3⁺": "singlet", "GeH3⁻": "singlet"}, "in_ωB97M-V_eV": {"adiabatic ionisation energy": 7.9, "adiabatic electron affinity": 1.63}}, {"species": "NMe2", "name": "dimethylaminyl radical", "spins": {"NMe2": "doublet", "NMe2⁺": "singlet", "NMe2⁻": "singlet"}, "in_ωB97M-V_eV": {"adiabatic ionisation energy, to NMe2⁺ (rearranged)": 5.76, "adiabatic electron affinity": 0.47}, "notes": ["NMe2⁺ has 1 stretched or broken C–H bond (1.97 Å) and 1 new N–H contact at a bonding distance (1.02 Å).", "In the search's def2-SVP, the lowest form with the neutral's bonds is a triplet 3.2 eV higher, which may not be a minimum."]}], "thresholds": [{"bond dissociation energy at 0 K": "GeH3(NMe2) → GeH3 + NMe2", "eV": {"ωB97M-V": 2.98, "PBE0-D3(BJ)": 2.87, "r²SCAN-D4": 2.72, "B2GP-PLYP-D3(BJ)": 3.06, "CCSD(T)": 3.09}, "agreement": "They agree on its sign, and span 0.37 eV (12% of ωB97M-V's).", "of_which_eV": {"zero-point": -0.21, "spin–orbit": 0.0}}, {"dissociative ionisation": "e⁻ + GeH3(NMe2) → GeH3⁺ + NMe2 + 2 e⁻", "eV": {"ωB97M-V": 10.87, "PBE0-D3(BJ)": 10.88, "r²SCAN-D4": 10.88, "B2GP-PLYP-D3(BJ)": 10.96, "CCSD(T)": 11.06}, "agreement": "They agree on its sign, and span 0.19 eV (2% of ωB97M-V's).", "of_which_eV": {"zero-point": -0.19, "spin–orbit": 0.0}, "dissociation_energy_of_GeH3(NMe2)⁺_into_these_in_ωB97M-V_eV": 3.16}, {"dissociative ionisation": "e⁻ + GeH3(NMe2) → GeH3 + NMe2⁺ (rearranged) + 2 e⁻", "eV": {"ωB97M-V": 8.73, "PBE0-D3(BJ)": 8.76, "r²SCAN-D4": 8.71, "B2GP-PLYP-D3(BJ)": 8.8, "CCSD(T)": 8.82}, "agreement": "They agree on its sign, and span 0.11 eV (1% of ωB97M-V's).", "of_which_eV": {"zero-point": -0.06, "spin–orbit": 0.0}, "dissociation_energy_of_GeH3(NMe2)⁺_into_these_in_ωB97M-V_eV": 1.02}, {"dissociative attachment": "e⁻ + GeH3(NMe2) → GeH3⁻ + NMe2", "eV": {"ωB97M-V": 1.35, "PBE0-D3(BJ)": 1.3, "r²SCAN-D4": 1.15, "B2GP-PLYP-D3(BJ)": 1.54, "CCSD(T)": 1.48}, "agreement": "They agree on its sign, and span 0.39 eV (29% of ωB97M-V's).", "of_which_eV": {"zero-point": -0.27, "spin–orbit": 0.0}}, {"dissociative attachment": "e⁻ + GeH3(NMe2) → GeH3 + NMe2⁻", "eV": {"ωB97M-V": 2.51, "PBE0-D3(BJ)": 2.47, "r²SCAN-D4": 2.32, "B2GP-PLYP-D3(BJ)": 2.6, "CCSD(T)": 2.58}, "agreement": "They agree on its sign, and span 0.28 eV (11% of ωB97M-V's).", "of_which_eV": {"zero-point": -0.29, "spin–orbit": 0.0}}, {"ion pair": "e⁻ + GeH3(NMe2) → GeH3⁻ + NMe2⁺ (rearranged) + e⁻", "eV": {"ωB97M-V": 7.1, "PBE0-D3(BJ)": 7.18, "r²SCAN-D4": 7.14, "B2GP-PLYP-D3(BJ)": 7.27, "CCSD(T)": 7.21}, "agreement": "They agree on its sign, and span 0.17 eV (2% of ωB97M-V's).", "of_which_eV": {"zero-point": -0.12, "spin–orbit": 0.0}}]}], "notes": ["In ωB97M-V the lowest dissociative ionisation here is e⁻ + GeH3(NMe2) → GeH3 + NMe2⁺ (rearranged) + 2 e⁻, at 8.73 eV. It's the lowest in the other methods too.", "Of the thresholds given, the lowest whose ion keeps its own bonds is e⁻ + GeH3(NMe2) → GeH2(NMe2)⁺ + H + 2 e⁻, at 9.78 eV.", "In ωB97M-V the lowest dissociative attachment here is e⁻ + GeH3(NMe2) → GeH3⁻ + NMe2, at 1.35 eV. It's the lowest in the other methods too."]}, "structures": [{"species": "GeH3(NMe2)", "spin": "singlet", "in_ωB97X-D3(BJ)": {"parts": [{"part": "Ge", "count": 1, "Hirshfeld_charge_e": 0.33}, {"part": "H", "count": 2, "distances_Å": {"Ge–H": 1.536}, "Hirshfeld_charge_e": -0.06}, {"part": "H", "count": 1, "distances_Å": {"Ge–H": 1.549}, "Hirshfeld_charge_e": -0.08}, {"part": "NMe2", "count": 1, "distances_Å": {"Ge–N": 1.838}, "Hirshfeld_charge_e": -0.13}], "angles_degrees": {"H–Ge–H": [109, 112], "H–Ge–N": [107, 108, 112]}, "zero_point_energy_eV": 2.887, "atoms_Å": "Ge 0.000 0.000 0.000; H 1.163 0.103 0.998; H -0.149 1.281 -0.835; H 0.254 -1.197 -0.951; C -2.782 -0.162 0.211; N -1.546 -0.206 0.973; C -1.536 -1.275 1.955; H -3.640 -0.006 0.890; H -2.978 -1.092 -0.364; H -2.764 0.680 -0.499; H -0.598 -1.255 2.533; H -1.641 -2.286 1.507; H -2.369 -1.142 2.669"}}, {"species": "GeH3(NMe2)⁺", "spin": "doublet", "⟨S²⟩_in_ωB97M-V": 0.75, "starts_relaxed": {"by the learned potential": 20, "by DFT": 2}, "in_ωB97X-D3(BJ)": {"parts": [{"part": "Ge", "count": 1, "Hirshfeld_charge_e": 0.47, "Hirshfeld_spin": 0.03}, {"part": "H", "count": 3, "distances_Å": {"Ge–H": 1.524}, "Hirshfeld_charge_e": -0.01, "Hirshfeld_spin": 0.01}, {"part": "NMe2", "count": 1, "distances_Å": {"Ge–N": 1.955}, "Hirshfeld_charge_e": 0.55, "Hirshfeld_spin": 0.95}], "angles_degrees": {"H–Ge–H": [115, 116], "H–Ge–N": [102, 103]}, "zero_point_energy_eV": 2.851, "atoms_Å": "Ge 0.000 0.000 0.000; H 0.898 0.478 1.135; H -0.903 1.048 -0.630; H 0.662 -0.980 -0.962; C -2.685 -1.008 0.847; N -1.256 -1.159 0.949; C -0.757 -2.239 1.763; H -3.171 -1.265 1.802; H -3.050 -1.724 0.082; H -2.950 0.008 0.528; H 0.320 -2.386 1.611; H -1.311 -3.167 1.540; H -0.945 -1.992 2.826"}}], "run_times": ["ωB97X-D3(BJ) relaxations of a neutral species, with its vibrations, and its single points in four functionals and with spin–orbit coupling, and its ions at that structure, its Hartree–Fock orbitals and its dipole in small fields, in PySCF, 5 runs (1 to 13 atoms): 6 to 2,071 s each on 4 vCPUs (AMD EPYC, Intel Xeon).", "CCSD(T) in a quadruple-zeta basis, in PySCF, 9 runs (12 to 13 atoms): 103 to 844 s each on 16 vCPUs (AMD EPYC, Intel Xeon).", "search over the ions' shapes, conformers and spins, with the learned potential OrbMol-v2, 4 runs (4 to 13 atoms): 16 to 78 s each on 4 vCPUs (AMD EPYC).", "ωB97X-D3(BJ) relaxations of a cation, with its vibrations, and its single points in four functionals and with spin–orbit coupling, in PySCF, 5 runs (1 to 13 atoms): 4 to 598 s each on 4 vCPUs (AMD EPYC, Intel Xeon).", "ωB97X-D3(BJ) relaxations of an anion, in PySCF (13 atoms): 279 s on 4 vCPUs (AMD EPYC).", "ωB97X-D3(BJ) relaxations of an anion, with its vibrations, and its single points in four functionals and with spin–orbit coupling, in PySCF, 4 runs (1 to 12 atoms): 4 to 1,283 s each on 4 vCPUs (AMD EPYC).", "CCSD(T) in a quadruple-zeta basis, in PySCF, 9 runs (1 to 9 atoms): 4 to 250 s each on 4 vCPUs (AMD EPYC, Intel Xeon)."]}